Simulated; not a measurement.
{"formula": "Y3SeO7", "space_group": "C222_1", "property": "Bader charges", "method": {"name": "r²SCAN, with Bader's analysis of the density", "program": "our DFT code", "known_error": "In our tests on over 100 crystals, our DFT code's and VASP's mean charges of an element differed by 0.01 e in the median, and by about 0.3 e at most, in perchlorates, where our DFT code's match a calculation with all the electrons."}, "notes": ["Sites are numbered by element in the order of the structure's list, and are given only where an element's atoms differ by 0.05 e or more.", "A Bader charge is not an oxidation state: in a salt it's usually smaller, and in an alloy it also counts how the atoms share the space.", "Our own script averages the atoms' charges, and gives any maximum of the density on a bond between two like atoms of a non-metal or metalloid to those atoms.", "Electrons between the atoms, as in an electride, count as an atom's unless the density has a maximum there."], "values": {"mean_charges_e": {"Y": 2.25, "Se": 2.34, "O": -1.3}, "charges_of_unlike_sites_e": {"O1": -1.47, "O2": -1.12, "O3": -1.45, "O4": -1.25, "O5": -1.27}, "mean_basin_volumes_Å3": {"Y": 12.5, "Se": 8.5, "O": 13.8}}, "structure": {"cell": {"a": 7.458, "b": 10.37, "c": 7.379}, "sites": [["Y", "4a", 0.0365, 0, 0], ["Y", "8c", 0.235, 0.2668, 0.7547], ["Se", "4a", 0.5087, 0, 0], ["O", "4b", 0, 0.1301, 0.25], ["O", "4b", 0, 0.5545, 0.25], ["O", "4b", 0, 0.8608, 0.25], ["O", "8c", 0.1772, 0.3777, 0.0316], ["O", "8c", 0.2027, 0.3735, 0.4788]], "relaxed_in": "r²SCAN", "starting_structure": "a calculated one from the Alexandria database"}, "ground_state": {"method": "r²SCAN", "program": "our DFT code", "energy_above_hull_meV_per_atom": 118, "magnetic_order": "none"}, "notes_on_the_results": {"notes": ["The remaining notes are on the crystal's structure and ground state.", "The ground state's Fermi level lies about 0.7 eV above a gap of about 0.9 eV, with 2 electrons between them for every 22 atoms, and about 1.1 eV below a gap of about 1.9 eV, with 2 holes between them for every 22 atoms."]}, "run_times": {"this_property": ["Our DFT code, r²SCAN single point with Bader charges (22 atoms, 300 k-points): 25 s on 16 vCPUs (AMD EPYC)."]}}